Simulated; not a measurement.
{"formula": "Ag2RhF6", "space_group": "P2_1/c", "property": "relaxed structure and formation energy", "method": {"name": "r²SCAN", "program": "dft", "known_error": "On oxides and halides in our tests, it missed measured formation enthalpies by 0.07 eV per atom and volumes by 1% on average. Its competing phases and elements may have used any of our builds. Put on one zero, their energies agreed within 0.13 meV per atom in nine of ten, but about one magnetic run in fifty ended in another state."}, "notes": ["DFT took every step of the relaxation. No distortion of lower symmetry was looked for, except any that an order of spins or orbitals brings, so the crystal may be unstable against one.", "The hull is built from a list of measured and predicted phases of these elements, in the same method. Most of those were relaxed by a learned potential and then loosely by DFT, which in a few left the potential's cell as it was.", "In our tests the cohesive energies of 22 transition metals missed by 0.4 eV per atom on average, and a compound carries its elements' errors in proportion.", "The states at the Fermi level are averaged over about 0.1 eV.", "A label such as F1 counts that element's sites, in the structure's order.", "The formation energy is relative to fcc Ag, fcc Rh and F₂ molecules.", "Without a U, r²SCAN can turn an insulating oxide or halide with moments into a metal.", "The calculation leaves out spin–orbit coupling, which is strong on Rh, and can change or remove the moments, and with them the order and any gap.", "r²SCAN can give a metal moments that are too large, or that the real one lacks, and can choose the wrong order."], "caution": "Some of these results are doubtful; see the notes after them.", "values": {"formation_energy_eV_per_atom": -1.529, "energy_above_hull_meV_per_atom": 13, "cohesive_energy_eV_per_atom": 3.36, "band_gap_eV": 0.0, "states_at_fermi_level_per_eV_per_atom": 0.45, "unenhanced_sommerfeld_coefficient_mJ_per_K2_per_mol_of_atoms": 1.07, "density_g_per_cm3": 5.09, "volume_Å3_per_atom": 15.69, "magnetic_order": "ferromagnetic", "kind_of_order_is_decided_in_this_method": true, "net_moment_μB_per_formula_unit": 1.0, "dimensions_of_bonding": 3, "is_polar": false, "nearest_neighbours_Å": {"Rh–F": 1.94, "Ag–F": 2.3}, "neighbours": {"Ag": "7 F at 2.30 to 2.88 Å", "Rh": "6 F (4 at 1.94 and 2 at 1.95 Å) [RhF₆ octahedron, angles 85 to 95°]", "F1": "1 Rh at 1.94 Å and 2 Ag at 2.30 and 2.38 Å", "F2": "1 Rh at 1.94 Å and 3 Ag (1 at 2.45, 1 at 2.60 and 1 at 2.88 Å)", "F3": "1 Rh at 1.95 Å and 2 Ag at 2.34 and 2.39 Å"}, "shortest_distances_of_other_pairs_Å": {"Ag–Rh": 3.46, "Ag–Ag": 3.62}, "lowest_mixture_of_other_formulas": [{"formula": "Ag6RhF12", "space_group": "R-3", "share_of_atoms": 0.704, "formation_energy_eV_per_atom": -1.413, "structure_is_from": "Alexandria"}, {"formula": "RhF3", "space_group": "R-3c", "share_of_atoms": 0.296, "formation_energy_eV_per_atom": -1.811, "structure_is_from": "the Materials Project"}], "energy_above_that_mixture_meV_per_atom": 2, "lower_form_from_a_second_start": {"space_group": "P2_1/c", "cell": {"a": 5.85, "b": 5.815, "c": 9.308, "beta": 121.94}, "sites": [["Ag", "4e", 0.3027, 0.0686, 0.7665], ["Rh", "2a", 0, 0, 0], ["F", "4e", 0.0857, 0.0585, 0.2259], ["F", "4e", 0.3193, 0.1756, 0.0494], ["F", "4e", 0.2266, 0.7668, 0.5752]]}}, "structure": {"cell": {"a": 5.913, "b": 5.642, "c": 9.952, "beta": 121.71}, "sites": [["Ag", "4e", 0.3147, 0.0557, 0.7894], ["Rh", "2a", 0, 0, 0], ["F", "4e", 0.0285, 0.1275, 0.1892], ["F", "4e", 0.2984, 0.1899, 0.034], ["F", "4e", 0.2675, 0.7405, 0.6241]], "relaxed_in": "r²SCAN", "before_relaxation": {"source": "a calculated one from the Alexandria database", "space_group": "P2_1/c", "cell": {"a": 6.069, "b": 5.702, "c": 10.874, "beta": 123.36}, "sites": [["Ag", "4e", 0.3002, 0.0083, 0.7965], ["Rh", "2a", 0, 0, 0], ["F", "4e", 0.0179, 0.1843, 0.159], ["F", "4e", 0.2827, 0.1788, 0.0049], ["F", "4e", 0.2881, 0.704, 0.6484]]}}, "notes_on_the_results": {"notes": ["The crystal's relaxation moved far from the starting structure.", "Through its 7 F, Ag shares edges with 3 Ag and 3 Rh, and corners with 4 Ag and 1 Rh. Through its 6 F, Rh shares edges with 6 Ag, and corners with 2 Ag.", "Started from a learned potential's guess instead, DFT relaxes the crystal into another form, with space group P2_1/c and 14.93 Å³ per atom, which is 5 meV per atom lower. That form is ferromagnetic, with moments of up to 0.47 μB within atomic spheres.", "Neighbours in that form: Ag has 7 F at 2.37 to 2.66 Å. Rh has 6 F (4 at 1.92 and 2 at 1.96 Å) [RhF₆ octahedron, angles 87 to 93°]. F1 has 1 Rh at 1.92 Å and 2 Ag at 2.43 and 2.44 Å. F2 has 1 Rh at 1.96 Å and 3 Ag (1 at 2.42, 1 at 2.55 and 1 at 2.66 Å). F3 has 1 Rh at 1.92 Å and 2 Ag at 2.37 and 2.61 Å. The shortest Ag–Rh distance is 3.31 Å and Ag–Ag 3.77 Å.", "The other values and the later notes are of the crystal, and not of that form.", "The crystal lies 13 meV per atom above another structure of this formula, one from OQMD in space group P4_2/mnm. That structure has a formation energy of −1.543 eV per atom and 14.8 Å³ per atom, and is listed with 18 atoms in its primitive cell. On its own mesh of k-points, that structure's gap is zero in r²SCAN (a full calculation may find another magnetic order, and a gap that differs by about 1 eV)."]}, "run_times": {"relaxation_and_ground_state": ["The learned potential PET-MAD, first guess at the structure, which DFT may not use (18 atoms): 19 s on 4 vCPUs (AMD EPYC).", "r²SCAN single point, 4 runs (18 atoms): from 15 s (72 k-points, light settings) to 22 s (36 k-points, spin-polarised) on 4 vCPUs (AMD EPYC), summing to 74 s.", "r²SCAN single point, 41 runs (spin-polarised): from 10 s (18 atoms, 72 k-points, light settings) to 3.4 min (72 atoms, 100 k-points) on 16 vCPUs (AMD EPYC), summing to 20 min.", "r²SCAN relaxation, 7 runs (spin-polarised): from 12 s (18 atoms, 60 k-points, 2 steps) to 3.2 min (36 atoms, 200 k-points, 8 steps) on 16 vCPUs (AMD EPYC), summing to 8.1 min.", "r²SCAN single point with band energies, 2 runs (18 atoms, 400 k-points, spin-polarised): 46 s (bands at 54 k-points) and 55 s (bands at 256 k-points) on 16 vCPUs (AMD EPYC).", "Together these used 8.1 vCPU-hours."]}}